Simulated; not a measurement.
{"formula": "KFeCrS3", "space_group": "P2_1/m", "property": "magnetic ground state among collinear orders", "method": {"name": "r²SCAN", "program": "dft", "known_error": "On metals of V to Ni other than oxides and halides in our tests, it told rightly whether a magnet has a net moment or is an antiferromagnet in 82 of 96, made strong magnets' net moments 14% too large on average, and gave moments to 13 of 22 that have no magnetic order. Its competing phases and elements may have used any of our builds. Put on one zero, their energies agreed within 0.13 meV per atom in nine of ten, but about one magnetic run in fifty ended in another state."}, "notes": ["The moments are spins alone, and a site's is that within a sphere whose radius is about 0.4 of its atom's shortest bond.", "A label such as S1 counts that element's sites, in the structure's order.", "r²SCAN can give a metal moments that are too large, or that the real one lacks, and can choose the wrong order."], "caution": "Some of these results are doubtful; see the notes after them.", "structure": {"cell": {"a": 8.231, "b": 3.627, "c": 9.086, "beta": 112.68}, "sites": [["K", "2e", 0.2263, 0.25, 0.2437], ["Fe", "2e", 0.0846, 0.25, 0.5999], ["Cr", "2e", 0.6698, 0.25, 0.1478], ["S", "2e", 0.1293, 0.25, 0.8596], ["S", "2e", 0.5288, 0.25, 0.8649], ["S", "2e", 0.7663, 0.25, 0.4473]], "relaxed_in": "r²SCAN", "starting_structure": "a calculated one from the Alexandria database"}, "values": {"magnetic_order": "ferrimagnetic", "kind_of_order_is_decided_in_this_method": false, "net_moment_μB_per_formula_unit": 1.0, "magnetisation_T": 0.093, "site_moments_μB": {"Fe": 3.19, "Cr": -2.7, "S1": 0.12, "S2": 0.14, "S3": 0.19}, "spin_polarisation_at_fermi_level_percent": -100, "whole_band_gap_of_the_insulating_spin_eV": 1.57, "list_of_orders": [{"order": "the ground state's order (spins opposed in none of the Fe–Fe pairs at 2.56 Å, all of the Cr–Fe pairs at 3.18 Å, none of the Cr–Cr pairs at 3.46 Å and all of the Cr–Fe pairs at 6.96 Å)", "energy_meV_per_magnetic_atom": -72}, {"order": "spins opposed in none of the Fe–Fe pairs at 2.56 Å, all of the Cr–Fe pairs at 3.18 Å, none of the Cr–Cr pairs at 3.46 Å and none of the Cr–Fe pairs at 6.96 Å", "energy_meV_per_magnetic_atom": -72}, {"order": "spins opposed in none of the Fe–Fe pairs at 2.56 Å, all of the Cr–Fe pairs at 3.18 Å, all of the Cr–Cr pairs at 3.46 Å and none of the Cr–Fe pairs at 6.96 Å", "energy_meV_per_magnetic_atom": -57}, {"order": "parallel spins", "energy_meV_per_magnetic_atom": 0}, {"order": "spins opposed in all of the Fe–Fe pairs at 2.56 Å, all of the Cr–Fe pairs at 3.18 Å, none of the Cr–Cr pairs at 3.46 Å and none of the Cr–Fe pairs at 6.96 Å", "energy_meV_per_magnetic_atom": 37}]}, "ground_state": {"method": "r²SCAN", "program": "dft", "energy_above_hull_meV_per_atom": 12}, "notes_on_the_results": {"notes": ["By their coarse meshes of k-points, the list's energies can be several meV off.", "The polarisation is averaged over about 0.1 eV, and is negative since it favours the minority spin.", "The magnetic order is undecided, since the lowest states are too close to rank with confidence. One of them has opposed spins and no net moment, and the values are for another. Spins are parallel out to 2.56 Å, and opposed in all of the Cr–Fe pairs at 3.01 Å and in none of the Cr–Cr pairs at 3.54 Å.", "This is the lowest state found from 27 collinear starts. The list's distances and energies, per Fe or Cr atom, are from rougher runs with fewer k-points, on the structure relaxed from parallel spins. With the two compared states relaxed and with the full k-points, this state lies 105 meV per Fe or Cr atom below parallel spins. The list leaves out further states, from −57 up.", "It is a half-metal, with its gap in the majority spin.", "The ground state's bands, in r²SCAN, touch or overlap only slightly, and that functional can close a real gap."]}}